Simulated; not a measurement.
{"formula": "BaCaMgP2", "space_group": "Cmc2_1", "property": "large polarons", "method": {"name": "r²SCAN+rVV10, by Fröhlich's model and Feynman's solution of it, from the band masses, the Born charges and the vibrations at Γ, with the response to a field in r²SCAN", "program": "dft", "known_error": "In our tests on six simple semiconductors and halides, the electrons' coupling lay within 20% of the value that follows from measurements in five (listed by Devreese, arXiv:cond-mat/0004497) and was half of it in CuCl (whose measured phonon we took from memory), and holes, edges of d or f bands and compounds of Pb, Bi or Po weren't tested."}, "notes": ["Masses are in electron masses, at the polar phonons' energy from each band edge, and α is the Fröhlich coupling. The model leaves out short-range forces, which can trap a carrier whatever its α.", "Here k is in the reciprocal vectors of the cell that is given."], "caution": "Some of these results are doubtful; see the notes after them.", "structure": {"cell": {"a": 4.34, "b": 17.305, "c": 6.976}, "sites": [["Ba", "4a", 0, 0.1988, 0], ["Ca", "4a", 0, 0.0271, 0.2953], ["Mg", "4a", 0, 0.4078, 0.131], ["P", "4a", 0, 0.1617, 0.5381], ["P", "4a", 0, 0.4469, 0.5028]], "relaxed_in": "r²SCAN+rVV10", "starting_structure": "a calculated one from the Open Quantum Materials Database"}, "values": {"electron_frohlich_coupling": 1.01, "electron_polaron_binding_meV": 33, "electron_polaron_mass_m_e": 0.46, "hole_frohlich_coupling": 1.14, "hole_polaron_binding_meV": 38, "hole_polaron_mass_m_e": 0.63, "mean_longitudinal_polar_phonon_meV": 33}, "ground_state": {"method": "r²SCAN+rVV10", "program": "dft", "energy_above_hull_meV_per_atom": 0, "magnetic_order": "none"}, "notes_on_the_results": {"notes": ["ε∞ is 7.49 and ε₀ is 16.5, and 1/ε∞ − 1/ε₀, as a mean over directions, is 0.0727. The longitudinal polar modes that screen most lie between 18 and 46 meV.", "Electrons, at the zone-boundary point k = (0, 1, 0): the conductivity mass is 0.37, and α uses ⟨√m⟩² = 0.43. Summed over the polar modes, α is 1.01, and with a mean phonon of 32 meV the length √(ħ/2mω) is 16.5 Å. The polaron is bound by 33.1 meV, and its mass is 0.46. With the band's anisotropy, the coupling is taken to add to the polaron's mass as α = 1.21 would in a round band. By direction and band, the masses run from about 0.18 to 0.91 or more, so one mass stands for them only roughly.", "Holes, at Γ: the conductivity mass is 0.48, and α uses ⟨√m⟩² = 0.58. Summed over the polar modes, α is 1.14, and with a mean phonon of 33 meV the length √(ħ/2mω) is 14.1 Å. The polaron is bound by 38.2 meV, and its mass is 0.63. With the band's anisotropy, the coupling is taken to add to the polaron's mass as α = 1.49 would in a round band. By direction and band, the masses run from about 0.21 to 1.3 or more, so one mass stands for them only roughly.", "With so narrow a calculated gap, ε∞ and a light band's mass can be far off, and the polarons' values with them.", "The remaining notes are on the crystal's structure and ground state.", "At its size, the gap in r²SCAN+rVV10 is typically 20 to 40% too narrow, by our tests, and can be under half the real one."]}, "run_times": {"this_property": ["r²SCAN+rVV10 finite-difference Γ-point phonons with their ground state (10 atoms, 120 k-points): 88 s on 16 vCPUs (Intel Xeon).", "r²SCAN DFPT permittivity and Born charges with their ground state (10 atoms, 120 k-points, further k-points of its own for the field's response): 31 s on 16 vCPUs (AMD EPYC).", "r²SCAN+rVV10 single point with band energies, 2 runs (10 atoms, 40 k-points, bands at 56 k-points): 9 to 11 s each on 16 vCPUs (Intel Xeon).", "r²SCAN+rVV10 single point with band energies, 3 runs (10 atoms, 40 k-points): from 14 s (bands at 10 k-points) to 18 s (bands at 6 k-points) on 4 vCPUs (Intel Xeon), summing to 49 s.", "Together these used 40 vCPU-minutes."]}}